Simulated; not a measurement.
{"material": "amorphous Si₆₅H₁₉N₁₆ at 2.004 g/cm³", "nominal_atomic_percent": {"H": 19.0, "N": 16.0, "Si": 65.0}, "how_its_cells_were_made": "Learned potentials (NEPs) cooled 6 melts of about 114 atoms (starting temperature 3000 to 3400 K) at 6.5 to 28 K/ps, at the stated density. Of several coolings of each, the amorphous one of lowest energy was annealed by the learned potential PET-MAD. The amorphous ones were 6 from NEP89. VASP, in r²SCAN+rVV10 without spin, then relaxed each glass's atoms at 0 K. Springs hindered gas molecules from forming while it was hot. The density is an input. So fast a quench leaves far more dangling bonds than a real film has, and the composition may really crystallise or unmix.", "cell": "Number 2 of 6. One cell's values scatter about the glass's.", "atoms_in_the_cell": {"H": 22, "N": 18, "Si": 75}, "structure": {"method": "A learned potential's quench, last relaxed in r²SCAN+rVV10 by our DFT code.", "cubic_cell_side_angstrom": 12.542, "positions_angstrom": {"H": [[7.59, 4.67, 7.02], [7.33, 4.49, 9.25], [6.08, 11.34, 10.19], [11.13, 1.16, 8.93], [0.49, 3.69, 3.01], [0.33, 3.47, 10.12], [0.56, 6.3, 5.9], [5.43, 4.71, 1.24], [0.03, 2.45, 7.97], [10.19, 1.57, 0.74], [9.43, 5.21, 10.3], [4.6, 2.91, 11.47], [4.48, 3.45, 2.06], [10.91, 3.14, 3.91], [10.13, 4.22, 11.78], [0.72, 0.54, 2.03], [8.3, 3.49, 4.64], [12.03, 2.7, 12.43], [10.99, 5.45, 6.21], [9.29, 2.2, 6.86], [8.97, 1.37, 11.54], [9.91, 5.2, 8.31]], "N": [[1.32, 4.47, 12.3], [4.05, 5.71, 9.44], [2.32, 7.03, 7.74], [6.15, 5.32, 11.39], [2.05, 1.82, 0.29], [6.55, 7.02, 9.24], [0.61, 9.03, 9.3], [3.89, 3.65, 11.43], [0.57, 3.22, 2.12], [1.3, 6.38, 10.25], [2.79, 1.73, 3.11], [12.04, 6.79, 8.18], [0.56, 8.85, 6.51], [8.88, 6.04, 10.52], [3.47, 6.27, 12.11], [11.29, 7.67, 10.96], [5.63, 10.71, 3.6], [1.9, 4.29, 8.16]], "Si": [[9.77, 7.06, 11.61], [4.45, 5.29, 11.08], [5.5, 0.67, 0.24], [5.92, 9.42, 4.8], [8.68, 6.82, 4.38], [0.63, 10.9, 3.6], [3.45, 9.63, 11.38], [6.61, 5.29, 0.55], [3.64, 11.56, 0.19], [0.76, 7.21, 7.04], [0.37, 8.8, 4.76], [10.37, 5.09, 0.46], [6.28, 0.25, 10.53], [7.52, 12.44, 1.3], [1.7, 6.16, 11.97], [5.75, 5.55, 4.55], [4.87, 2.85, 7.11], [9.11, 1.72, 1.75], [1.05, 2.96, 8.93], [7.04, 0.39, 5.3], [12.5, 7.42, 9.71], [3.3, 5.03, 4.62], [1.1, 9.8, 10.81], [2.54, 10.57, 2.15], [6.41, 7.61, 1.07], [11.1, 10.89, 2.55], [2.44, 1.05, 9.49], [10.73, 12.41, 9.58], [2.45, 3.28, 12.16], [4.06, 7.78, 0.28], [12.17, 8.63, 12.24], [10.52, 10.72, 7.95], [3.91, 10.98, 3.95], [1.51, 1.78, 1.98], [10.57, 6.2, 7.44], [8.7, 10.97, 12.38], [10.38, 11.82, 5.9], [4.77, 1.11, 8.83], [3.92, 3.07, 3.38], [9.14, 7.83, 6.5], [12.43, 3.9, 0.67], [9.14, 1.24, 5.73], [11.0, 10.69, 0.26], [10.43, 8.42, 4.54], [4.46, 11.5, 7.86], [7.92, 8.72, 11.95], [6.12, 4.89, 6.8], [3.71, 8.12, 7.61], [1.99, 11.95, 7.74], [2.46, 8.24, 1.91], [5.16, 1.81, 5.06], [8.67, 0.15, 10.73], [9.37, 10.57, 4.08], [3.71, 8.98, 5.4], [6.84, 8.7, 9.67], [2.43, 7.45, 4.11], [8.48, 4.11, 1.55], [2.37, 5.8, 8.96], [10.42, 1.73, 3.82], [12.24, 0.27, 4.79], [1.98, 0.4, 11.76], [8.29, 9.63, 7.88], [5.2, 6.45, 8.3], [1.62, 1.16, 6.08], [7.88, 4.65, 3.79], [0.49, 7.14, 1.22], [12.45, 11.85, 11.27], [6.65, 7.6, 3.56], [7.26, 5.7, 10.1], [6.55, 10.91, 6.61], [0.27, 9.94, 7.85], [4.58, 9.63, 9.31], [3.21, 0.65, 4.48], [2.67, 3.63, 6.68], [7.14, 11.59, 3.42]]}}, "density": {"method": "It's an input.", "g_per_cm3": 2.0}, "pressure": {"method": "The static pressure at that density, in r²SCAN+rVV10 by our DFT code.", "known_error": "It was within 1.5 GPa of VASP's in 19 films. It depends on the quench, and isn't a prediction of a deposited film's stress.", "gpa": -3.3}, "thermal_conductivity": {"method": "Calculated by the harmonic theory of Allen and Feldman, in r²SCAN+rVV10 without spin, by our plane-wave PAW DFT code. That relaxed the cell's atoms again at its volume, to 0.003 eV/Å, and found its force constants by perturbation theory, at 500 eV and the k-point (¼, ¼, ¼). They were interpolated to 4×4×4 wavevectors, with the long-ranged forces of the Born charges. A mode's diffusivity sums its couplings to the others by the heat flux, and we gave that sum's delta function a Gaussian's standard deviation of 1.1 meV, which is four spacings of the lower half of the modes. The modes have Bose–Einstein statistics, and the structure is frozen at every temperature. Anharmonicity, the long free paths of sound waves, any electrons' heat and a film's interfaces are left out.", "known_error": "It failed its check, and can read far too low. For 17 films of silicon nitride, silicon and carbon at room temperature, it gave a median 0.7 of the measured value, and 0.4 to 1.0 for eight in ten. It told them apart no better than one constant does. Hydrogenated silicon came out at a third of the measured value, and a bulk diamond-like carbon at under a tenth. Three carbon films read 0.8 to 1.5 at room temperature, and 0.4 to 0.9 at 100 K.", "cautions": ["Some of these results are doubtful; see the notes after them."], "at_300_k_w_per_m_k": 0.57, "along_x_y_and_z_at_300_k_w_per_m_k": [0.669, 0.466, 0.575], "by_temperature_w_per_m_k": {"100 K": 0.343, "150 K": 0.448, "200 K": 0.509, "250 K": 0.546, "300 K": 0.57, "400 K": 0.597, "500 K": 0.612, "600 K": 0.62}, "notes_on_the_results": {"cautions": ["In this cell, halving or doubling the Gaussian changes the value at 100 K by 14%."]}}, "dielectric_response": {"method": "Perturbation theory in r²SCAN+rVV10 by our DFT code, on a shifted 2×2×2 mesh, with the ions' part from the harmonic modes at Γ. One soft mode can dominate that part in a cell.", "known_error": "These weren't checked against measurements, and defect levels in a quenched cell's gap can inflate them. In 16 cells the electronic constant was a median 7% above that of a method in VASP, and the static one 11%.", "electronic_dielectric_constant": 10.1, "static_dielectric_constant": 11.9, "mean_born_charges_e": {"H": -0.43, "N": -2.98, "Si": 0.84}}, "run_times": ["r²SCAN+rVV10 relaxation, perturbation theory with a field and Allen–Feldman sums in our DFT code (115 atoms): 1,929 s on 16 vCPUs (AMD EPYC)."]}